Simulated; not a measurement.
{"material": "amorphous Hf₆₇Sr₂₄Zr₉ oxide", "family": "amorphous high-κ oxides", "design": {"base": "Hf", "second": "Zr", "second_percent": 9, "third": "Sr", "third_percent": 24, "fourth": null, "fourth_percent": 0, "nitrogen": 0}, "nominal_atomic_percent": {"Hf": 24.28, "O": 63.77, "Sr": 8.7, "Zr": 3.26}, "method": "One cell of this glass, which learned potentials quenched from the melt and DFT then relaxed. One cell's values scatter about the glass's. Springs kept the hot anions from pairing. So fast a quench leaves more disorder than a real glass has, and the composition may really crystallise or unmix. VASP then calculated the cells in r²SCAN+rVV10 at one k-point, without spin. A cell counts as relaxed if no force is over 0.15 eV/Å. A learned potential proposes how the ions follow a strain or a field, and directions in which it slides are pinned. That can leave one cell's modulus a fifth too high. The moduli are Voigt's averages, an upper bound. Neighbours are counted within 1.32 times the cation's usual distance to its three nearest anions, and their means are over the cations. The mean bond length averages each kind of bond's median. The formation energy is from the elements' crystals and molecules, whose runs had their own cutoff and k-meshes, with no correction. The electrons' responses are plain r²SCAN's. The spectrum is of independent electrons on a finer mesh, with the empty bands raised by HSE06's shift. Tauc's line is fitted where α is 30,000 to 200,000 per cm, and no gap is given where it ends well below the cells' lowest transitions. The index is at 633 nm, from ε∞ in a finite field, with that spectrum's dispersion.", "check_against_measurements": {"summary": "Against measurements on dense films and bulk glasses of oxides and oxynitrides, this method's mean error, and its root-mean-square error in a change, were: density 1% low and 5% (45 cases); Young's modulus 18% low and 21% (29 cases); index 1% high and 3% (34 cases); dielectric constant κ 3% low and 37% (76 cases); Tauc gap 13% low and 23% (31 cases, and 1 with no value). Over amorphous materials of all sorts, they were 1% high and 2% for 50 bond lengths, and 1% high and 13% for 53 coordination numbers. No formation energy or thermal conductivity was compared.", "properties": {"density": {"bar": "met", "least_change_taken_as_resolved": "12%"}, "Young's modulus": {"bar": "missed, with an error in a change of 21% (23% among films), against a bar of 11% and 64% for predicting no change", "least_change_taken_as_resolved": "26%"}, "refractive index": {"bar": "missed, with an error in a change of 4.1% among films, against a bar of 3.5% and 19% for predicting no change", "least_change_taken_as_resolved": "7%"}, "dielectric constant κ": {"bar": "missed, with an error in a change of 37% (45% among films), against a bar of 15% and 90% for predicting no change", "least_change_taken_as_resolved": "57%"}, "Tauc gap": {"bar": "missed, with an error in a change of 23%, against a bar of 9% and 39% for predicting no change", "least_change_taken_as_resolved": "26%"}, "mean bond length": {"bar": "missed, with an error in a change of 2.7% among films, against a bar of 2% and 22% for predicting no change", "least_change_taken_as_resolved": "4%"}, "mean coordination number": {"bar": "missed, with an error in a change of 13% (15% among films), against a bar of 10% and 69% for predicting no change", "least_change_taken_as_resolved": "17%"}}}, "atoms_in_the_cell": {"Hf": 25, "O": 65, "Sr": 9, "Zr": 3}, "density_g_per_cm3": 7.783, "youngs_modulus_gpa": 114.602, "mean_coordination": 6.378, "mean_bond_length_angstrom": 2.233, "formation_energy_ev_per_atom": -3.639, "static_dielectric_constant": 16.375, "refractive_index": 2.005, "tauc_gap_ev": 5.315, "bulk_modulus_gpa": 97.807, "shear_modulus_gpa": 43.918, "electronic_dielectric_constant": 3.903, "hse06_gap_between_levels_at_gamma_ev": 5.239, "failures": [], "structure_from_the_learned_potential": {"cubic_cell_side_angstrom": 11.204, "positions_angstrom": {"Hf": [[2.987, 0.393, 9.222], [1.345, 0.697, 5.669], [8.775, 0.277, 0.858], [7.243, 5.261, 4.525], [0.895, 11.162, 1.552], [11.162, 1.56, 9.265], [4.212, 5.304, 6.348], [7.129, 6.292, 8.777], [9.43, 8.367, 0.039], [10.5, 6.899, 8.457], [7.956, 2.862, 10.189], [6.904, 9.062, 2.072], [9.593, 7.838, 5.456], [4.896, 1.423, 5.869], [7.324, 5.47, 1.009], [0.855, 4.717, 5.688], [10.013, 10.678, 4.087], [4.253, 5.626, 0.35], [4.231, 8.364, 8.751], [10.771, 5.045, 0.3], [1.531, 4.472, 8.939], [2.044, 7.814, 6.008], [6.176, 0.318, 9.196], [6.999, 0.697, 3.674], [9.141, 4.107, 7.027]], "O": [[6.018, 11.066, 5.292], [10.295, 0.747, 2.335], [3.017, 6.661, 1.605], [7.787, 9.684, 0.291], [10.429, 8.725, 3.882], [8.858, 6.97, 9.799], [4.214, 1.431, 10.393], [9.758, 2.237, 7.678], [10.344, 10.063, 0.694], [1.189, 2.724, 5.283], [5.6, 5.375, 7.749], [8.944, 4.347, 0.357], [6.176, 8.009, 8.314], [8.678, 1.043, 4.856], [5.587, 6.026, 1.918], [1.235, 7.566, 7.864], [2.836, 8.098, 4.126], [2.661, 5.427, 4.647], [3.9, 7.494, 6.8], [7.975, 7.384, 1.379], [1.322, 0.5, 7.818], [0.458, 4.252, 1.808], [8.854, 6.301, 7.178], [7.343, 10.682, 7.866], [7.876, 7.106, 4.739], [1.219, 0.575, 10.649], [10.129, 4.389, 5.184], [5.308, 5.702, 4.678], [4.716, 10.152, 9.524], [0.55, 5.985, 9.942], [1.772, 9.461, 1.709], [10.153, 11.045, 8.604], [1.734, 9.71, 6.24], [6.846, 2.142, 8.603], [9.594, 1.586, 10.691], [8.197, 4.41, 8.849], [2.022, 2.501, 8.919], [3.9, 3.966, 1.465], [10.71, 11.089, 6.026], [2.466, 1.126, 2.023], [0.349, 6.76, 5.327], [10.838, 8.582, 9.698], [4.481, 0.879, 7.801], [10.219, 8.512, 7.225], [3.13, 4.68, 10.12], [7.553, 3.9, 5.869], [4.378, 3.338, 6.215], [11.095, 4.897, 7.578], [3.813, 7.278, 10.237], [8.255, 10.23, 2.914], [5.541, 2.071, 3.935], [8.668, 9.679, 5.585], [3.267, 0.783, 5.067], [2.363, 9.608, 9.068], [7.131, 0.94, 10.846], [6.479, 3.683, 0.012], [7.849, 4.635, 2.814], [6.198, 6.082, 10.54], [7.845, 1.648, 2.098], [0.854, 11.109, 3.869], [5.441, 8.348, 3.32], [10.658, 7.002, 0.927], [5.824, 10.803, 2.262], [2.379, 4.99, 7.175], [0.084, 3.496, 10.138]], "Sr": [[4.759, 3.303, 8.844], [9.752, 3.037, 3.102], [0.848, 7.295, 2.853], [5.393, 1.926, 1.234], [1.673, 8.076, 10.941], [3.124, 3.071, 3.603], [2.18, 2.798, 0.359], [3.564, 10.293, 3.254], [6.412, 8.849, 5.99]], "Zr": [[4.15, 6.782, 3.291], [0.504, 9.717, 8.044], [8.939, 0.291, 6.971]]}}, "structure_relaxed_by_dft": {"cubic_cell_side_angstrom": 11.188, "positions_angstrom": {"Hf": [[2.983, 0.407, 9.217], [1.334, 0.689, 5.67], [8.766, 0.279, 0.854], [7.221, 5.216, 4.51], [0.892, 11.153, 1.556], [11.145, 1.565, 9.247], [4.201, 5.306, 6.336], [7.127, 6.304, 8.75], [9.415, 8.354, 0.038], [10.493, 6.889, 8.448], [7.963, 2.858, 10.171], [6.881, 9.05, 2.048], [9.57, 7.816, 5.445], [4.896, 1.422, 5.869], [7.322, 5.461, 0.994], [0.847, 4.714, 5.677], [9.993, 10.655, 4.089], [4.26, 5.632, 0.33], [4.209, 8.37, 8.734], [10.769, 5.036, 0.295], [1.537, 4.467, 8.92], [2.034, 7.815, 6.002], [6.169, 0.308, 9.191], [6.981, 0.683, 3.666], [9.122, 4.102, 7.024]], "O": [[6.022, 11.046, 5.299], [10.273, 0.735, 2.336], [3.007, 6.663, 1.582], [7.77, 9.679, 0.277], [10.412, 8.707, 3.873], [8.854, 6.954, 9.788], [4.213, 1.451, 10.383], [9.747, 2.246, 7.693], [10.332, 10.053, 0.688], [1.167, 2.717, 5.291], [5.602, 5.383, 7.721], [8.938, 4.342, 0.336], [6.154, 8.007, 8.299], [8.663, 1.031, 4.856], [5.588, 6.02, 1.903], [1.252, 7.559, 7.866], [2.829, 8.076, 4.125], [2.642, 5.406, 4.629], [3.897, 7.489, 6.788], [7.972, 7.376, 1.372], [1.318, 0.51, 7.813], [0.462, 4.258, 1.822], [8.838, 6.298, 7.175], [7.331, 10.627, 7.876], [7.857, 7.057, 4.736], [1.219, 0.577, 10.643], [10.094, 4.41, 5.17], [5.292, 5.678, 4.661], [4.703, 10.147, 9.533], [0.568, 5.982, 9.925], [1.769, 9.451, 1.714], [10.126, 11.032, 8.595], [1.735, 9.711, 6.228], [6.868, 2.116, 8.563], [9.602, 1.59, 10.69], [8.172, 4.41, 8.834], [2.026, 2.497, 8.909], [3.895, 3.981, 1.476], [10.687, 11.065, 6.031], [2.475, 1.13, 2.023], [0.341, 6.755, 5.327], [10.822, 8.576, 9.683], [4.486, 0.877, 7.799], [10.238, 8.485, 7.197], [3.145, 4.675, 10.092], [7.527, 3.872, 5.873], [4.375, 3.335, 6.224], [11.072, 4.886, 7.572], [3.82, 7.283, 10.228], [8.23, 10.201, 2.922], [5.533, 2.075, 3.941], [8.649, 9.647, 5.589], [3.258, 0.786, 5.074], [2.365, 9.6, 9.051], [7.133, 0.958, 10.83], [6.469, 3.685, 11.174], [7.83, 4.6, 2.791], [6.197, 6.079, 10.516], [7.833, 1.645, 2.099], [0.846, 11.1, 3.865], [5.429, 8.333, 3.308], [10.651, 6.996, 0.92], [5.81, 10.794, 2.25], [2.369, 4.995, 7.154], [0.097, 3.497, 10.133]], "Sr": [[4.79, 3.308, 8.83], [9.734, 3.021, 3.106], [0.842, 7.271, 2.857], [5.387, 1.944, 1.238], [1.67, 8.07, 10.933], [3.121, 3.057, 3.609], [2.19, 2.798, 0.359], [3.555, 10.279, 3.252], [6.374, 8.802, 5.953]], "Zr": [[4.135, 6.758, 3.269], [0.496, 9.706, 8.038], [8.903, 0.283, 6.968]]}}, "run_times": ["melt and quench on the learned potential PET-MAD-S 1.6 (with VASP's single points, to correct its pressure), 6 runs (99 to 102 atoms): 5,994 to 8,100 s each on 4 vCPUs (AMD EPYC).", "r²SCAN+rVV10 relaxation in VASP, 6 runs (99 to 102 atoms): 289 to 585 s each on 16 vCPUs (AMD EPYC, Intel Xeon).", "r²SCAN response to a field in VASP, 4 runs (99 to 102 atoms): 1,212 to 2,499 s each on 16 vCPUs (AMD EPYC, Intel Xeon).", "r²SCAN+rVV10 force constants in VASP, 4 runs (99 to 102 atoms): 698 to 1,537 s each on 16 vCPUs (AMD EPYC, Intel Xeon).", "r²SCAN+rVV10 elastic constants in VASP, 6 runs (99 to 102 atoms): 827 to 1,482 s each on 16 vCPUs (AMD EPYC, Intel Xeon).", "HSE06 levels in VASP, 4 runs (99 to 102 atoms): 241 to 403 s each on 16 vCPUs (AMD EPYC, Intel Xeon).", "r²SCAN optical spectrum in VASP, 4 runs (99 to 102 atoms): 525 to 1,126 s each on 16 vCPUs (AMD EPYC, Intel Xeon)."]}